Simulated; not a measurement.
{"formula": "HfNbMo6", "space_group": "Amm2", "property": "Bader charges", "method": {"name": "r²SCAN, with Bader's analysis of the density", "program": "our DFT code", "known_error": "In our tests on over 100 crystals, our DFT code's and VASP's mean charges of an element differed by 0.01 e in the median, and by about 0.3 e at most, in perchlorates, where our DFT code's match a calculation with all the electrons."}, "notes": ["Sites are numbered by element in the order of the structure's list, and are given only where an element's atoms differ by 0.05 e or more.", "A Bader charge is not an oxidation state: in a salt it's usually smaller, and in an alloy it also counts how the atoms share the space.", "Our own script averages the atoms' charges, and gives any maximum of the density on a bond between two like atoms of a non-metal or metalloid to those atoms.", "Electrons between the atoms, as in an electride, count as an atom's unless the density has a maximum there.", "The values leave out spin–orbit coupling."], "values": {"mean_charges_e": {"Hf": 1.12, "Nb": 0.6, "Mo": -0.29}, "charges_of_unlike_sites_e": {"Mo1": -0.09, "Mo2": -0.12, "Mo3": -0.38, "Mo4": -0.38}, "mean_basin_volumes_Å3": {"Hf": 13.4, "Nb": 14.8, "Mo": 17.2}}, "structure": {"cell": {"a": 4.513, "b": 6.413, "c": 9.066}, "sites": [["Hf", "2a", 0, 0, 0], ["Nb", "2b", 0.5, 0, 0.2491], ["Mo", "2a", 0, 0, 0.4999], ["Mo", "2b", 0.5, 0, 0.7505], ["Mo", "4d", 0, 0.247, 0.7501], ["Mo", "4e", 0.5, 0.2428, 0.4996]], "relaxed_in": "r²SCAN", "starting_structure": "a calculated one from the Alexandria database"}, "ground_state": {"method": "r²SCAN", "program": "our DFT code", "energy_above_hull_meV_per_atom": 54, "magnetic_order": "none"}, "run_times": {"this_property": ["Our DFT code, r²SCAN single point with Bader charges (8 atoms, 672 k-points): 50 s on 4 vCPUs (AMD EPYC)."]}}